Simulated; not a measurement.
{"guest": "Ir", "face": "NiAl(100)", "about": "Ir in place of Al, from the face inwards. That bears on whether it gathers at the face of a growing film of NiAl, or is buried in it. The face was cut from the crystal with a = 2.88 Å, with Al outermost.", "method": "Plane-wave PAW DFT in VASP 6.6.1, with its usual datasets at 450 eV. rev-vdW-DF2 made the structures, from the proposals of the learned potential PET-MAD. RPBE, BEEF-vdW and r²SCAN+rVV10 are single points on those, with all lengths scaled to each one's own lattice. The face is an ideal one, in a small cell with no other defect, and energies are electronic unless they say otherwise. The slab is Al40Ni32, 11.5 Å thick with its lowest 24 atoms held, in a cell of 0.66 nm² by 25 Å. Its k-mesh is 3×3 for structures and 4×4 shifted for energies, which are extrapolated from a Gaussian smearing of 0.2 eV, and have a dipole correction. The slab's runs have no spin, and each state was tested for a magnet from one start in rev-vdW-DF2. Against rev-vdW-DF2's, lengths are +1.3% in RPBE, +0.7% in BEEF-vdW, -0.7% in r²SCAN+rVV10. The guest is counted from solid Ir, and the atom that it replaces from solid Al, which needn't be in equilibrium with this compound.", "search": "One Al atom was replaced in each of 3 of its planes. At each site, PET-MAD relaxed 32 starts up to 1.5 Å off the site, and DFT the lowest one or two that stayed within 2.4 Å of it and left the other atoms on theirs. Any structure in which whole planes of the film had slid was set aside, even if lower, since these values are for the unfaulted film. The guest may be lower between the atoms, on top of the face, or where a neighbour has filled the site, none of which is sought here, and nor is any barrier.", "known_errors": ["Our check against measurements, mostly quoted ones, had only lone atoms in pure metals, with no halogen and only two on a lattice site. It added the interstitials' zero-point energies. For the deepest H's energy against the enthalpy of solution in the bulk, in 14 cases (H), rev-vdW-DF2 was off by a mean 0.11 eV (24% of their mean size), and by 21% in the changes between them, which met our mark. The first figure is 42% in RPBE, 52% in BEEF-vdW and 23% in r²SCAN+rVV10. For the face's state against the deepest, beside the enthalpy of segregation, in 15 cases (C, S, Si and H), rev-vdW-DF2 was off by a mean 0.29 eV (23% of their mean size), and by 56% in the changes between them, which missed our mark. The first figure is 25% in RPBE, 25% in BEEF-vdW and 30% in r²SCAN+rVV10. Those on a lattice site were off by 0.70 eV (50%) and 0.75 eV (79%), against measurements that we had marked beforehand as weak.", "In random samples, the differences between a case's states and tops moved by a mean 0.01 eV (1% of their mean size) and at most 0.10 eV, in 174 cases, with two more k-points each way in rev-vdW-DF2. Lone atoms' formation energies then moved by a mean 0.01 eV (1% of their mean size) and at most 0.14 eV, in 171 cases. The Bader charges' grid wasn't tested.", "Our DFT code, a second code with its own datasets, differed on the energies between states and tops by a mean 0.02 eV (1% of their mean size) and at most 0.14 eV, in 122 cases, and in r²SCAN+rVV10 by a mean 0.02 eV (1% of their mean size) and at most 0.15 eV, in 122 cases. It didn't repeat the formation energies.", "On lattice sites, a larger slab moved those differences in rev-vdW-DF2 by a mean 0.11 eV (13% of their mean size) and at most 0.53 eV, in 18 cases, and the formation energies by a mean 0.09 eV (5% of their mean size) and at most 0.59 eV, in 20 cases.", "Between the atoms, a larger slab moved those differences in rev-vdW-DF2 by a mean 0.08 eV (4% of their mean size) and at most 0.37 eV, in 9 cases, and the formation energies by a mean 0.05 eV (4% of their mean size) and at most 0.20 eV, in 9 cases.", "With three times the starts, on the same potential, 1 of 119 states and 1 of 15 tops were new or over 0.05 eV lower."], "sites": [{"site_under_the_outermost_atoms_Å": 0.0, "the_guest_lies": "in the site", "formation_energy_eV": {"rev-vdW-DF2": 0.07, "RPBE": -0.08, "BEEF-vdW": -0.04, "r²SCAN+rVV10": 0.12, "range": "0.20 eV, of values near zero", "signs": "differ"}, "energy_over_that_at_5.7_Å_eV": {"rev-vdW-DF2": -1.34, "RPBE": -1.42, "BEEF-vdW": -1.45, "r²SCAN+rVV10": -1.44, "range": "0.11 eV, 8% of their mean size", "signs": "agree"}, "in_rev-vdW-DF2": {"move_off_the_site_Å": 0.01, "height_over_the_clean_face's_outermost_atoms_Å": -0.01, "nearest_neighbours_Å": {"Al": [2.59, 2.6, 2.6, 2.6, 2.7], "Ni": [2.64, 2.64, 2.64, 2.64]}, "bader_charge_e": -1.9, "largest_move_of_a_film_atom_Å": 0.29, "it_and_its_neighbours_Å": "Ir 0.00 0.00 -0.01; Al 1.83 -1.83 0.05; Al -1.83 1.84 0.05; Al -1.84 -1.84 0.05; Al 1.84 1.84 0.05; Ni 0.00 2.17 -1.51; Ni 2.17 0.00 -1.51; Ni 0.00 -2.17 -1.51; Ni -2.17 0.00 -1.51; Al 0.00 0.00 -2.70"}}, {"site_under_the_outermost_atoms_Å": 2.9, "the_guest_lies": "in the site", "formation_energy_eV": {"rev-vdW-DF2": 0.71, "RPBE": 0.66, "BEEF-vdW": 0.74, "r²SCAN+rVV10": 0.88, "range": "0.22 eV, 29% of their mean size", "signs": "agree"}, "energy_over_that_at_5.7_Å_eV": {"rev-vdW-DF2": -0.7, "RPBE": -0.69, "BEEF-vdW": -0.68, "r²SCAN+rVV10": -0.69, "range": "0.02 eV, 3% of their mean size", "signs": "agree"}, "in_rev-vdW-DF2": {"move_off_the_site_Å": 0.13, "height_over_the_clean_face's_outermost_atoms_Å": -2.73, "nearest_neighbours_Å": {"Al": [2.53, 2.65, 2.65, 2.79, 2.8, 2.92], "Ni": [2.65, 2.65, 2.65, 2.65, 2.71, 2.71, 2.71, 2.71]}, "bader_charge_e": -1.57, "largest_move_of_a_film_atom_Å": 0.33, "it_and_its_neighbours_Å": "Ir 0.00 0.00 -2.73; Al 0.00 0.00 -0.20; Al -1.87 1.87 -2.81; Al 1.87 -1.87 -2.81; Ni 2.09 0.04 -4.36; Ni -2.08 -0.04 -4.37; Ni -0.04 -2.08 -4.37; Ni 0.04 2.09 -4.37; Ni 2.18 0.17 -1.13; Ni 0.17 2.18 -1.12; Ni -0.17 -2.18 -1.12; Ni -2.18 -0.17 -1.12; Al -1.98 -1.97 -2.82; Al 1.98 1.98 -2.82; Al 0.00 0.00 -5.65"}}, {"site_under_the_outermost_atoms_Å": 5.7, "the_guest_lies": "in the site", "formation_energy_eV": {"rev-vdW-DF2": 1.41, "RPBE": 1.35, "BEEF-vdW": 1.42, "r²SCAN+rVV10": 1.56, "range": "0.21 eV, 15% of their mean size", "signs": "agree"}, "in_rev-vdW-DF2": {"move_off_the_site_Å": 0.06, "height_over_the_clean_face's_outermost_atoms_Å": -5.67, "nearest_neighbours_Å": {"Ni": [2.59, 2.59, 2.59, 2.59, 2.6, 2.6, 2.6, 2.6], "Al": [2.71, 2.78, 2.78, 2.78, 2.78, 2.93]}, "bader_charge_e": -1.35, "largest_move_of_a_film_atom_Å": 0.15, "it_and_its_neighbours_Å": "Ir 0.00 0.00 -5.67; Ni -2.09 0.00 -7.20; Ni 0.00 -2.09 -7.20; Ni 0.00 2.09 -7.20; Ni 2.09 0.00 -7.20; Ni 0.00 2.15 -4.21; Ni 2.15 0.00 -4.21; Ni -2.15 0.00 -4.21; Ni 0.00 -2.15 -4.21; Al 0.00 0.00 -2.96; Al -1.96 -1.96 -5.70; Al 1.97 -1.97 -5.70; Al -1.96 1.97 -5.70; Al 1.97 1.97 -5.70; Al 0.00 0.00 -8.60"}}], "doubts": ["Some of these results are doubtful; see the notes after them."], "notes_on_the_results": {"doubts": ["The clean slab may be a magnet, as its test with spin gave no usable energy."]}, "run_times": ["rev-vdW-DF2 single points on a crystal at several volumes in VASP, 3 runs (1 to 2 atoms): 359 to 381 s each on 16 vCPUs (AMD EPYC).", "RPBE single points on a crystal at several volumes in VASP, 3 runs (1 to 2 atoms): 19 to 35 s each on 16 vCPUs (AMD EPYC).", "BEEF-vdW single points on a crystal at several volumes in VASP, 3 runs (1 to 2 atoms): 226 to 385 s each on 16 vCPUs (AMD EPYC, Intel Xeon).", "r²SCAN+rVV10 single points on a crystal at several volumes in VASP, 3 runs (1 to 2 atoms): 80 to 100 s each on 16 vCPUs (AMD EPYC).", "a search with the learned potential PET-MAD, 4 runs (72 atoms): 47 to 90 s each on 16 vCPUs (AMD EPYC, Intel Xeon).", "rev-vdW-DF2 relaxation of a slab in VASP, with the learned potential PET-MAD choosing the steps, 5 runs (72 atoms): 341 to 624 s each on 16 vCPUs (AMD EPYC, Intel Xeon).", "rev-vdW-DF2 single point on a slab in VASP, with Bader's charges by critic2, 4 runs (72 atoms): 456 to 633 s each on 16 vCPUs (AMD EPYC, Intel Xeon).", "RPBE, BEEF-vdW and r²SCAN+rVV10 single points on a slab in VASP, 4 runs (72 atoms): 2,121 to 3,176 s each on 16 vCPUs (AMD EPYC, Intel Xeon).", "rev-vdW-DF2 test for spin in VASP, 4 runs (72 atoms): 3,045 to 10,717 s each on 16 vCPUs (AMD EPYC, Intel Xeon)."]}